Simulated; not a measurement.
{"formula": "NbFeNiRh", "space_group": "Pmmm", "property": "orbital make-up of the electronic states", "method": {"name": "r²SCAN, with Löwdin's projections of the states", "program": "our DFT code", "known_error": "In our tests on 61 crystals, our DFT code and VASP agreed within 0.05 eV on a centre and 1 point on a share nine times in ten, but another choice of orbitals often changes a share by 10 to 60% of itself, and typically moves a centre by 0.1 eV, or by 0.3 for an early metal's d and 0.7 for a metal's p."}, "notes": ["Our DFT code projects the states on free atoms' orbitals, made orthogonal by Löwdin's method, and our own script averages over energy, so counts and shares are approximate.", "A shell's centre is the mean energy of the middle 80% of its filled states, over all its element's atoms, and its marks are the means around their 10% and 90% points. Its count includes its share of the bonds, so a formally empty shell has one too.", "Energies are from the Fermi level, and states are counted down to −12 eV, or −17 for Nb 4d. A shell may have gaps between its marks, so its centre is a mean and needn't be a level. Weight in a distant band can pull a mark far out, and the centre too.", "Densities of states are of both spins, and are converged to about 5%, except beside narrow peaks and in dips. Those at the Fermi level are averaged over about 0.1 eV, so beside a steep edge they take in its tail.", "The rest of the states lies in shells that aren't named, such as most elements' outer s, or in no orbital, as between the atoms. Most metals' empty p shells aren't projected on, so their neighbours' counts and shares take in part of that weight.", "The remaining notes are on the crystal's structure and ground state.", "r²SCAN puts the magnetic metals Cr, Fe and Co too low in energy beside many of their compounds, so one that has been made can seem unstable, most of all where that element is among its competing phases.", "r²SCAN can give a metal moments that are too large, or that the real one lacks, and can choose the wrong order."], "structure": {"cell": {"a": 3.753, "b": 3.757, "c": 3.765}, "sites": [["Nb", "1a", 0, 0, 0], ["Fe", "1f", 0.5, 0.5, 0], ["Ni", "1g", 0, 0.5, 0.5], ["Rh", "1d", 0.5, 0, 0.5]], "relaxed_in": "r²SCAN", "starting_structure": "a calculated one from the Alexandria database"}, "values": {"filled_shells": {"Nb 4d": {"electrons_per_atom": 4.3, "centre_eV": -3.36, "lower_mark_eV": -5.5, "upper_mark_eV": -1.0}, "Fe 3d": {"electrons_per_atom": 6.7, "centre_eV": -2.83, "lower_mark_eV": -4.7, "upper_mark_eV": -0.8}, "Ni 3d": {"electrons_per_atom": 8.8, "centre_eV": -2.28, "lower_mark_eV": -4.1, "upper_mark_eV": -1.1}, "Rh 4d": {"electrons_per_atom": 8.3, "centre_eV": -3.46, "lower_mark_eV": -5.3, "upper_mark_eV": -1.3}}, "states_at_the_fermi_level_per_eV_per_atom": 0.36, "mean_states_per_eV_per_atom_in_ranges_from_the_fermi_level": {"−1.5 to 0 eV": 0.93, "−0.3 to 0 eV": 0.35, "0 to 0.3 eV": 0.41, "0 to 1.5 eV": 0.99}, "shares_at_the_fermi_level_percent": {"Fe 3d": 38, "Nb 4d": 23, "Ni 3d": 17, "Rh 4d": 12, "the rest": 10}, "states_at_the_fermi_level_per_eV_per_atom_of_its_element": {"Nb 4d": 0.33, "Fe 3d": 0.55, "Ni 3d": 0.24, "Rh 4d": 0.17}}, "ground_state": {"method": "r²SCAN", "program": "our DFT code", "energy_above_hull_meV_per_atom": 42, "magnetic_order": "ferrimagnetic"}, "notes_on_the_results": {"notes": ["Within 1.5 eV of the Fermi level the density of states, per eV and atom and averaged over about 0.1 eV, is highest (1.49) at −1.10 eV. Within 1.5 eV of the Fermi level it is lowest (0.34) at −0.10 eV."]}, "run_times": {"this_property": ["Our DFT code, r²SCAN single point with density of states (4 atoms, 10×10×10 k-mesh, 18×18×18 k-mesh for the density of states, spin-polarised): 38 s on 16 vCPUs (AMD EPYC)."]}}